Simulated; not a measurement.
{"formula": "AuSn4", "space_group": "Ccce", "property": "dilute substitutional solute", "of": {"solute": "Fe"}, "method": {"name": "r²SCAN supercell, relaxed in a fixed cell and corrected for its strain", "program": "dft", "known_error": "In pure non-magnetic metals, plain r²SCAN missed 22 measured heats of solution by 0.13 eV on average and up to 0.5, 32 changes of volume by 0.6 Å³ and up to 3.8, with transition metals' the worst, and 18 bindings with a vacancy by 0.07 eV and up to 0.2, and all three heats at saturation were 0.3 to 0.7 eV too high; no compound was checked."}, "notes": ["One atom of Fe took the place of one of Au or Sn in a supercell of 60 atoms that repeats every 11.9 Å, and the atoms were relaxed in the fixed cell. Each of two unlike sites was calculated.", "The values leave out spin–orbit coupling.", "The remaining notes are on the crystal's structure and ground state.", "r²SCAN puts grey tin, the reference for Sn, about 0.1 eV per atom too far below white tin, the metal (against the real difference in Mehl et al., arXiv:2010.07168). So a metal's formation energy can be about 0.1 eV too high for each Sn atom, as our fit to measured intermetallics also finds, with a wide scatter. That changes its energy above the hull only where elemental Sn is a competing phase."], "values": {"replaces": "Au", "heat_of_solution_from_its_element_eV": 0.5, "chemical_potential_of_the_replaced_atom_for_that_heat_from_its_element_eV": -0.29, "heat_of_solution_at_saturation_eV": 0.5, "change_of_volume_Å3_per_solute_atom": -10.7, "solute_moment_μB": 2.4}, "structure": {"origin_choice": 2, "cell": {"a": 6.577, "b": 11.853, "c": 6.538}, "sites": [["Au", "4a", 0, 0.25, 0.25], ["Sn", "16i", 0.1647, 0.1194, 0.5852]], "relaxed_in": "r²SCAN", "starting_structure": "a measured one from the Crystallography Open Database"}, "ground_state": {"method": "r²SCAN", "program": "dft", "energy_above_hull_meV_per_atom": 85, "magnetic_order": "none"}, "notes_on_the_results": {"notes": ["Its heat of solution on Au is 0.50 eV, counted from ferromagnetic bcc Fe (space group Im-3m). By these energies the host lies above a mixture of other phases, and so can't grow in equilibrium. The conditions that those would set stand in for its growth, with a chemical potential, counted from the element at 0 K, of −0.29 eV for Au. The heat would be 1.35 eV on Sn. None of the compounds of Fe that were calculated would form first in that growth, so the heat at saturation is the same. The higher the heat at saturation, the less dissolves. The host lies 85 meV per atom above its competing phases of other formulas, and is taken as level with them for the chemical potentials, which is a convention: setting them by the host and some of those phases could move a heat by many times that much. r²SCAN puts the magnetic metal Fe too low in energy beside many of its compounds, so a heat that is counted from it may be some tenths of an eV too high, above all where the solute loses its moment.", "With the Fe on Au, relaxing moves the nearest atoms: 8 Sn by 0.15 Å inwards. The Fe stays on the site, and as nearest neighbours has 8 Sn at 2.75 Å. By the cell's stress and the host's bulk modulus, each atom of Fe would shrink the crystal by 10.7 Å³, or 42% of a mean atom's volume. The Fe has a moment of 2.37 μB. A real solute's may fluctuate or be screened, which this calculation can't show, and its size and heat depend on it. The cell has a net moment of 1.87 μB, along the solute's.", "On Sn the Fe would change the volume by −0.3 Å³, ends 1.77 Å off the site, has a moment of 2.67 μB, and has 2 Au at 2.62 to 3.00 Å and 6 Sn at 2.62 to 2.99 Å.", "No site between the atoms was calculated. Each cell was relaxed again after the Fe had been pushed 0.3 Å off its place, so that no symmetry could hold it. That gained no more than 0.02 eV. A lower form may still have been missed. Zero-point motion and the entropy of vibrations are left out.", "The remaining notes are on the crystal's structure and ground state.", "The crystal's relaxation began in space group Aea2 with 10 atoms in the primitive cell, and ended within 0.03 Å of the higher symmetry of space group Ccce."]}, "run_times": {"this_property": ["Choice of a supercell: 2 s on 16 vCPUs (Intel Xeon).", "r²SCAN single point, 6 runs: from 13 s (10 atoms, 750 k-points) to 6.7 min (60 atoms, 5×5×5 k-mesh, spin-polarised) on 16 vCPUs (AMD EPYC), summing to 14 min.", "r²SCAN single point (60 atoms, 5×5×5 k-mesh, spin-polarised): 9.8 min on 32 vCPUs (AMD EPYC).", "r²SCAN relaxation in a fixed cell, 8 runs (60 atoms, 16 k-points): from 64 s (4 steps) to 9.4 min (spin-polarised, 6 steps) on 16 vCPUs (AMD EPYC), summing to 38 min.", "Together these used 19 vCPU-hours.", "Its runs, timed or not, include those on the perfect crystal, but not any shared ones behind its elements' energies and its competing phases."]}}